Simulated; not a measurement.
{"property": "adsorption energy", "adsorbate": "SO2", "adsorbate_name": "sulfur dioxide", "adsorbate_formula": "O2S", "surface": "amorphous SiO₂ with 4.1 OH per nm²", "series": ["Adsorption of SO2 on hydroxylated SiO₂, changing its form and face", "Adsorption of SO2 on the metals, nitrides and oxides that meet in selective deposition, changing the surface"], "definition": "The energy of the slab with one adsorbate, less those of the relaxed clean slab and the free adsorbate, so that a negative one means binding. It has no zero-point, thermal or spin–orbit term.", "method": "Plane-wave PAW DFT, with a dipole correction and Gaussian smearing of 0.01 eV, extrapolated to none. r²SCAN+rVV10 relaxed the slabs at a cutoff of 570 eV with the Γ point. rev-vdW-DF2, RPBE-D3, HSE06-D3 and ωB97M-V are self-consistent single points on those structures, at 510 eV (570 for ωB97M-V). D3 is the dftd3 library's, with zero damping for RPBE and Becke–Johnson damping for HSE06. The free adsorbate is in a box, at Γ. The DFT code's cutoffs are the middle of a smooth edge, and its single points have its search for lower electronic states. The slab's runs have no spin, and that with the adsorbate was tested for a magnetic state.", "slab": "The slab was cut from a glass that the learned potential PET-MAD-S 1.6 quenched from the melt, and that r²SCAN+rVV10 relaxed to zero stress. Its lower part is held, and the cut bonds there are capped with H or OH. That potential chose which silanols to condense, and annealed the top, and r²SCAN+rVV10 then chose among several forms. Its cell has 60 O, 29 Si and 12 H, and one adsorbate on one side, which is 0.69 per nm².", "search": "The learned potential PET-MAD with D3 proposed poses from 80 starts and 24 further moves, and a second search proposed other sites for a product. DFT took a few steps in 13 trials, and went on to relax 5. The search was for the whole molecule, and didn't look for its reactions, whose products may lie much lower. Starts were put in contact, so a barrier may lie between the gas and a structure here.", "known_errors": "Against 14 measured energies of small molecules on hydroxylated silica, r²SCAN+rVV10 failed our check. It missed them by 0.51 eV on average (95% of their mean), mostly binding too strongly, and changes between like cases by 0.30 eV (326%). The other methods' errors in the energies were 83% in rev-vdW-DF2, 78% in RPBE-D3, 101% in HSE06-D3 and 93% in ωB97M-V. All but one of those cases set a powder against the best site of a small patch of glass, which has deep hollows and strained Si. They leave out additions across a Si–O bond, by a rule made after the first results. On quartz, the one crystal, r²SCAN+rVV10's error was 5%. In 76 adsorptions of molecules on silicon and, less often, its oxide and nitride, mostly weak ones, the mean differences from our values corrected to CCSD(T) were 8% (0.05 eV) for r²SCAN+rVV10, 10% for rev-vdW-DF2, 12% for ωB97M-V, 15% for RPBE-D3 and 17% for HSE06-D3. In 70 random cases, two searches that were at least as thorough as this one differed by over 0.05 eV in five (by up to 1.2 eV, or about 50%), and in a sixth only one of them found a minimum with the molecule whole. So a lower structure is missed in a few per cent or more. In 25 cases, 1.3 to 2 times the area moved the energy by 0.02 eV on average (1%), and 0.19 at most. In 27 cases on nine crystalline faces, a slab half as thick again moved it by 0.01 eV on average (1%) and 0.08 at most, but on rutile TiO₂(110) the thickness moved it by up to 0.3 eV (12%). ", "notes": ["This is one patch of 1.5 nm² of one glass, whose sites differ from each other and from other patches'. It has strained small rings, and hollows about 5 Å deep.", "The energies here count from a higher, metastable form."], "adsorption_energy_eV": {"r²SCAN+rVV10": -0.6, "rev-vdW-DF2": -0.56, "RPBE-D3": -0.58, "HSE06-D3": -0.65, "ωB97M-V": -0.62}, "agreement": "The 5 functionals agree on the sign. They span 0.09 eV, or 15% of r²SCAN+rVV10's value.", "lower_product_from_another_start": {"about": "So in r²SCAN+rVV10 the whole adsorbate is at best metastable. The barrier to this wasn't calculated and may be high, and other products may lie lower.", "binding": "1 of its O is bonded to 1 Si of the surface; its S is bonded to 1 O of the surface. It has gone into one of the slab's bonds. Within the slab 1 Si–O bond opened.", "energy_from_the_same_zero_eV": {"r²SCAN+rVV10": -0.85, "rev-vdW-DF2": -0.66, "RPBE-D3": -0.53, "HSE06-D3": -0.91, "ωB97M-V": -0.83}}, "log10_of_the_desorption_rate_per_s": {"about": "Only an estimate, which takes the binding energy for the barrier. Its prefactor of 1e16 per second is assumed, and could be off by two or three powers of ten. Each 0.1 eV of error in the energy is about another, and r²SCAN+rVV10 mostly binds too strongly, so the true rate is probably higher, and may lie outside the range. A reaction may come first.", "150 °C": {"r²SCAN+rVV10": 9, "range_over_the_functionals": [8, 9]}, "300 °C": {"r²SCAN+rVV10": 11, "range_over_the_functionals": [10, 11]}}, "in_r²SCAN+rVV10": {"geometry": {"about": "A bond here is a distance within 0.4 Å of the sum of two covalent radii, or 0.3 Å with H.", "binding": "No atom of it is within bonding distance of the surface. It accepts 2 hydrogen bonds.", "hydrogen_bonds_ang": [{"surface O–H···O": 1.99}, {"surface O–H···O": 2.0}], "height_of_its_lowest_S_over_the_outermost_O_ang": -0.82, "its_most_changed_bonds_free_and_adsorbed_ang": {"S–O": [[1.437, 1.441], [1.437, 1.44]]}, "largest_move_in_the_slab_but_for_H_ang": {"O": 0.22}, "shortest_distance_to_its_periodic_images_ang": 9.6}, "parts_of_the_energy_eV": {"straining_the_slab": 0.08, "straining_the_adsorbate": 0.01, "joining_the_two_in_those_shapes": -0.69}, "rVV10's_term_within_the_whole_eV": -0.19, "bader_charges_e": {"net_on_the_adsorbate's_atoms": 0.02, "at_its_closest_bonds_before_and_after": {"surface H (which had bonds to 1 O)": [0.62, 0.65], "adsorbate O (which had bonds to 1 S)": [-1.23, -1.25]}}, "dipole_of_the_free_adsorbate_debye": 1.56, "shift_of_the_vacuum_level_on_adsorption_eV": 0.24, "vibrations": {"about": "Harmonic and unscaled. The slab is fixed. Modes against the surface are rough, and those under 100 cm⁻¹ aren't listed.", "free_per_cm": [1369, 1166, 519], "adsorbed_per_cm": [1337, 1164, 525, 137, 108], "change_of_zero_point_energy_on_adsorption_eV": 0.03}, "other_relaxed_structures": [{"binding": "No atom of it is within bonding distance of the surface. It accepts 1 hydrogen bond.", "energy_from_the_same_zero_eV": -0.57}, {"binding": "No atom of it is within bonding distance of the surface, and it has no ordinary hydrogen bond.", "energy_from_the_same_zero_eV": -0.45}], "structure": {"about": "In Å, from the slab's nearest atom, with z along the outward normal.", "cell_ang": [[12.048, 0.0, 0.0], [-0.184, 12.041, 0.0], [0.0, 0.0, 28.0]], "adsorbate": ["O 2.07 -3.32 -0.39", "S 2.62 -2.00 -0.59", "O 1.77 -0.87 -0.28"], "nearest_atoms_of_the_slab": ["H 0.00 0.00 0.00", "H 0.16 -3.81 -0.05", "O -0.76 0.58 -0.10", "O -0.80 -3.80 -0.06", "O 3.13 -5.14 -2.68", "O 1.87 -0.15 -3.30", "O 2.12 -2.80 -3.70", "Si 2.18 -4.44 -3.80", "Si 1.35 1.40 -3.20", "Si -0.68 1.87 -1.09", "O -0.16 1.40 -2.59", "O 0.69 -4.97 -3.55", "Si -1.60 -4.00 -1.44", "O 2.13 2.46 -2.23", "O -1.15 -2.89 -2.53"]}}, "orbital_levels_from_the_vacuum_eV": {"about": "A thin slab's edges differ from a thick crystal's, and may be those of either face. An empty level within 1.2 eV of the vacuum is left out.", "r²SCAN+rVV10": {"clean_slab_over_the_whole_zone": {"highest_filled": -8.15, "lowest_empty": -1.94}, "free_adsorbate": {"highest_filled": -8.32, "lowest_empty": -4.34}, "with_the_adsorbate_on_the_mesh": {"highest_filled": -8.39, "lowest_empty": -5.46, "shares_of_those_on_the_adsorbate": [0.0, 0.96]}}, "HSE06": {"clean_slab_over_the_whole_zone": {"highest_filled": -9.09, "lowest_empty": -1.75}, "free_adsorbate": {"highest_filled": -9.21, "lowest_empty": -3.88}, "with_the_adsorbate_on_the_mesh": {"highest_filled": -9.34, "lowest_empty": -4.96, "shares_of_those_on_the_adsorbate": [0.0, 0.96]}}}, "runs_below": "They are those on the slab with its adsorbate, and any that ran out of memory. The references' had like inputs, and are left out with their warnings. The first steps were stopped after six on purpose, which the DFT code can call a failure.", "run_times": ["search for poses with the learned potential PET-MAD-S 1.6.0 and D3 (104 atoms): 707 s on 16 vCPUs (AMD EPYC).", "r²SCAN+rVV10 first steps from several poses in the DFT code, 4 runs (104 atoms): 163 to 283 s each on 8 vCPUs (AMD EPYC).", "r²SCAN+rVV10 relaxation, 5 runs (104 atoms): 55 to 130 s each on 8 vCPUs (AMD EPYC).", "relaxations with a learned potential, and not DFT (104 atoms): 43 s on one shared H100.", "r²SCAN+rVV10 forces at displaced structures, for vibrations, in the DFT code (104 atoms): 378 s on 8 vCPUs (AMD EPYC).", "r²SCAN+rVV10 single point, 4 runs (104 atoms): 94 to 140 s each on 8 vCPUs (AMD EPYC, Intel Xeon).", "rev-vdW-DF2 and RPBE single points, 2 runs (104 atoms): 30 to 36 s each on 8 vCPUs (AMD EPYC).", "HSE06 single point, 2 runs (104 atoms): 10 to 13 s each on one H200.", "ωB97M-V single point, 2 runs (104 atoms): 15 to 16 s each on one H200."]}